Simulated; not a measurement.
{"formula": "C12H8Cl2N2", "space_group": "P2_1/c", "property": "orbital make-up of the electronic states", "method": {"name": "r²SCAN+rVV10, with Löwdin's projections of the states", "program": "our DFT code", "known_error": "In our tests on 61 crystals, our DFT code and VASP agreed within 0.05 eV on a centre and 1 point on a share nine times in ten, but another choice of orbitals often changes a share by 10 to 60% of itself, and typically moves a centre by 0.1 eV, or by 0.3 for an early metal's d and 0.7 for a metal's p."}, "notes": ["Our DFT code projects the states on free atoms' orbitals, made orthogonal by Löwdin's method, and our own script averages over energy, so counts and shares are approximate.", "A shell's centre is the mean energy of the middle 80% of its filled states, over all its element's atoms, and its marks are the means around their 10% and 90% points. Its count includes its share of the bonds, so a formally empty shell has one too.", "What a shell has below the lowest energy that is counted, as in the 2s bands of N, O and F, is left out, so its count can be short.", "Energies are from the valence-band top, and states are counted down to −12 eV. A shell may have gaps between its marks, so its centre is a mean and needn't be a level. Weight in a distant band can pull a mark far out, and the centre too.", "The shares of the highest filled and the lowest empty state are means over any states that are degenerate with them. Those within 0.3 eV can differ, since a flatter band nearby can outweigh that state.", "The rest of the states lies in shells that aren't named, such as most elements' outer s, or in no orbital, as between the atoms.", "The remaining notes are on the crystal's structure and ground state.", "In a crystal of molecules, the gap in r²SCAN+rVV10 was typically 35 to 45% narrower than by G₀W₀ in our tests."], "values": {"filled_shells": {"C 2p": {"electrons_per_atom": 2.7, "centre_eV": -4.76, "lower_mark_eV": -9.1, "upper_mark_eV": -0.9}, "H 1s": {"electrons_per_atom": 0.7, "centre_eV": -5.72, "lower_mark_eV": -9.4, "upper_mark_eV": -3.4}, "N 2p": {"electrons_per_atom": 3.1, "centre_eV": -4.07, "lower_mark_eV": -8.3, "upper_mark_eV": -0.1}, "Cl 3p": {"electrons_per_atom": 5.1, "centre_eV": -3.24, "lower_mark_eV": -6.4, "upper_mark_eV": -1.4}}, "shares_within_0.3_eV_of_the_valence_band_top_percent": {"N 2p": 52, "C 2p": 31, "Cl 3p": 2, "H 1s": 1, "the rest": 14}, "shares_within_0.3_eV_of_the_conduction_band_bottom_percent": {"C 2p": 49, "N 2p": 48, "the rest": 3}, "shares_of_the_highest_filled_state_percent": {"N 2p": 66, "C 2p": 12, "Cl 3p": 2, "H 1s": 1, "the rest": 18}, "shares_of_the_lowest_empty_state_percent": {"N 2p": 48, "C 2p": 48, "H 1s": 1, "the rest": 3}}, "structure": {"cell": {"a": 12.653, "b": 3.739, "c": 11.494, "beta": 105.97}, "sites": [["C", "4e", 0.1176, 0.0143, 0.4456], ["C", "4e", 0.1392, 0.1417, 0.3402], ["C", "4e", 0.2018, 0.6349, 0.0387], ["C", "4e", 0.2451, 0.1211, 0.328], ["C", "4e", 0.3059, 0.6544, 0.0231], ["C", "4e", 0.3292, 0.5303, 0.9186], ["H", "4e", 0.0731, 0.2593, 0.2698], ["H", "4e", 0.1837, 0.7341, 0.1195], ["H", "4e", 0.2633, 0.2235, 0.2474], ["H", "4e", 0.4116, 0.5516, 0.9088], ["N", "4e", 0.0081, 0.0459, 0.4505], ["Cl", "4e", 0.4124, 0.6627, 0.6373]], "relaxed_in": "r²SCAN+rVV10", "starting_structure": "a measured one from the Crystallography Open Database"}, "ground_state": {"method": "r²SCAN+rVV10", "program": "our DFT code", "energy_above_hull_meV_per_atom": 391, "magnetic_order": "none"}, "run_times": {"this_property": ["Our DFT code, r²SCAN+rVV10 single point with density of states (48 atoms, 63 k-points, 375-point k-mesh for the density of states): 64 s on 16 vCPUs (AMD EPYC)."]}}